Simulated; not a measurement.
{"formula": "AuSbTe4", "space_group": "C2/m", "property": "band gap", "method": {"name": "HSE06, without phonons or spin–orbit coupling, but for the values that name the coupling", "program": "dft", "known_error": "In our tests HSE06 closed several narrow gaps, of up to 0.3 eV, and an optical one of 0.75 eV. A zero can also be false where the real crystal has a lower symmetry."}, "notes": ["The calculation keeps the crystal's symmetry, so it could miss a gap that needs orbitals or charges to order, or atoms to pair."], "caution": "The crystal's structure or ground state is in some doubt; see the notes after the results.", "structure": {"cell": {"a": 12.545, "b": 4.079, "c": 7.299, "beta": 98.96}, "sites": [["Au", "2a", 0, 0, 0], ["Sb", "2d", 0, 0.5, 0.5], ["Te", "4i", 0.1621, 0, 0.4227], ["Te", "4i", 0.3812, 0, 0.1]], "relaxed_in": "r²SCAN+rVV10", "starting_structure": "a calculated one from the Alexandria database"}, "values": {"band_gap_eV": 0.0, "band_gap_with_spin_orbit_eV": 0.0}, "ground_state": {"method": "r²SCAN+rVV10", "program": "dft", "energy_above_hull_meV_per_atom": 76, "band_gap_eV": 0.0, "band_gap_with_spin_orbit_eV": 0.0, "magnetic_order": "none"}, "notes_on_the_results": {"notes": ["When HSE06 is made self-consistent with spin–orbit coupling, there is still no gap.", "The remaining notes are on the crystal's structure and ground state.", "The crystal's relaxation moved far from the starting structure."]}, "run_times": {"this_property": ["HSE06 single point with band energies (6 atoms, 96 k-points, bands at 6 k-points): 31 s on 16 vCPUs (Intel Xeon).", "r²SCAN+SOC single point with band energies (6 atoms, 162 k-points, with a search for the band edges over many further k-points): 19 s on 16 vCPUs (Intel Xeon).", "HSE06+SOC single point with band energies (6 atoms, 96 k-points, bands at 2 k-points): 2.9 min on 16 vCPUs (Intel Xeon).", "r²SCAN single point, 2 runs (6 atoms): 7 s (60 k-points) and 32 s (540 k-points) on 4 vCPUs (Intel Xeon).", "r²SCAN single point with band energies (6 atoms, 288 k-points, bands at 320 k-points): 9 s on 16 vCPUs (Intel Xeon).", "Together these used 64 vCPU-minutes."]}}